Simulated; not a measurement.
{"formula": "ZrTiGa", "space_group": "P4/nmm", "property": "relaxed structure and formation energy", "method": {"name": "r²SCAN", "program": "dft", "known_error": "On alloys and other crystals with few anions or none in our tests, it missed measured formation enthalpies by 0.05 eV per atom and volumes by 1.5% on average. Its competing phases and elements may have used one too. Put on one zero, their energies agreed within 0.13 meV per atom in nine of ten, but about one magnetic run in fifty ended in another state."}, "notes": ["A learned potential took the relaxation's first steps, and DFT finished it. No distortion of lower symmetry was looked for, except any that an order of spins or orbitals brings, so the crystal may be unstable against one.", "The hull is built from a list of measured and predicted phases of these elements, in the same method. Most of those were relaxed by a learned potential and then loosely by DFT, which in a few left the potential's cell as it was.", "In our tests the cohesive energies of 22 transition metals missed by 0.4 eV per atom on average, and a compound carries its elements' errors in proportion.", "The states at the Fermi level are averaged over about 0.1 eV.", "The formation energy is relative to ω-Zr (lower in r²SCAN than its usual form), ω-Ti (lower in r²SCAN than its usual form) and α-Ga.", "Our list of phases has no other structure of this formula, so none was compared.", "r²SCAN can give a metal moments that are too large, or that the real one lacks, and can choose the wrong order."], "caution": "Some of these results are doubtful; see the notes after them.", "values": {"formation_energy_eV_per_atom": -0.535, "energy_above_hull_meV_per_atom": 0, "cohesive_energy_eV_per_atom": 4.94, "band_gap_eV": 0.0, "states_at_fermi_level_per_eV_per_atom": 0.66, "unenhanced_sommerfeld_coefficient_mJ_per_K2_per_mol_of_atoms": 1.55, "density_g_per_cm3": 6.18, "volume_Å3_per_atom": 18.7, "magnetic_order": "ferromagnetic", "kind_of_order_is_decided_in_this_method": false, "net_moment_μB_per_formula_unit": 0.88, "dimensions_of_bonding": 3, "is_polar": false, "nearest_neighbours_Å": {"Ti–Ti": 2.74, "Ti–Ga": 2.76, "Zr–Ga": 2.82}, "neighbours": {"Zr": "5 Ga (4 at 2.82 and 1 at 2.86 Å), 4 Ti at 3.27 Å and 4 Zr at 3.51 Å", "Ti": "4 Ti at 2.74 Å, 4 Ga at 2.76 Å and 4 Zr at 3.27 Å [distorted cuboctahedron]", "Ga": "4 Ti at 2.76 Å and 5 Zr (4 at 2.82 and 1 at 2.86 Å)"}, "shortest_distances_of_other_pairs_Å": {"Ga–Ga": 3.88}, "lowest_mixture_of_other_formulas": [{"formula": "Zr3Ti2Ga3", "space_group": "P6_3/mcm", "share_of_atoms": 0.889, "formation_energy_eV_per_atom": -0.591, "structure_is_from": "the Materials Project"}, {"formula": "Ti", "share_of_atoms": 0.111}], "energy_above_that_mixture_meV_per_atom": -10}, "structure": {"origin_choice": 2, "cell": {"a": 3.877, "c": 7.467}, "sites": [["Zr", "2c", 0.25, 0.25, 0.3528], ["Ti", "2a", 0.75, 0.25, 0], ["Ga", "2c", 0.25, 0.25, 0.7364]], "relaxed_in": "r²SCAN", "before_relaxation": {"source": "a calculated one from the Alexandria database", "space_group": "P4/nmm", "origin_choice": 2, "cell": {"a": 3.898, "c": 7.424}, "sites": [["Zr", "2c", 0.25, 0.25, 0.3496], ["Ti", "2a", 0.75, 0.25, 0], ["Ga", "2c", 0.25, 0.25, 0.7359]]}}, "notes_on_the_results": {"notes": ["The relaxed crystal is itself among the listed phases, one from Alexandria.", "The magnetic order is undecided, since the lowest states are too close to rank with confidence."]}, "run_times": {"relaxation_and_ground_state": ["The learned potential PET-MAD, first guess at the structure, which DFT may not use (6 atoms): 13 s on 4 vCPUs (AMD EPYC).", "r²SCAN single point, 10 runs: from 9 s (6 atoms, 72 k-points, spin-polarised) to 28 s (6 atoms, 810 k-points, spin-polarised) on 4 vCPUs (AMD EPYC), summing to 2.6 min.", "r²SCAN single point, 6 runs (spin-polarised): from 11 s (12 atoms, 192 k-points, light settings) to 77 s (24 atoms, 256 k-points) on 16 vCPUs (AMD EPYC), summing to 2.7 min.", "r²SCAN relaxation, 3 runs (spin-polarised): from 10 s (6 atoms, 384 k-points, 6 steps) to 64 s (24 atoms, 96 k-points, 6 steps) on 16 vCPUs (AMD EPYC), summing to 97 s.", "r²SCAN single point, 2 runs (spin-polarised, light settings): 48 s (12 atoms, 196 k-points) and 70 s (6 atoms, 384 k-points) on 4 vCPUs (AMD EPYC).", "r²SCAN single point, 3 runs (spin-polarised): from 11 s (12 atoms, 200 k-points, light settings) to 86 s (24 atoms, 224 k-points) on 16 vCPUs (AMD EPYC), summing to 2.2 min.", "r²SCAN relaxation (24 atoms, 96 k-points, spin-polarised, 6 steps): 3.7 min on 16 vCPUs (AMD EPYC).", "r²SCAN single point with band energies (6 atoms, 1,024 k-points, bands at 175 k-points, spin-polarised): 16 s on 16 vCPUs (AMD EPYC).", "Together these used 3.1 vCPU-hours."]}}